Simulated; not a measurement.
{"material": "amorphous Ge₁₂Sb₁₁Te₇₂Se₅", "nominal_atomic_percent": {"Ge": 12.0, "Sb": 11.0, "Se": 5.0, "Te": 72.0}, "how_its_cells_were_made": "A learned potential (a NEP) cooled 6 melts of about 100 atoms (starting temperature 1200 K) at 0.7 K/ps, under 0.3 GPa, and another, PET-MAD, annealed them. VASP, in r²SCAN+rVV10 without spin, then relaxed each glass's atoms and volume at 0 K. The melts were cooled under a load, which was chosen to bring six trial glasses near their measured densities. So fast a quench leaves more disorder than a real glass has, and the composition may really crystallise or unmix.", "cell": "Number 3 of 6. One cell's values scatter about the glass's.", "atoms_in_the_cell": {"Ge": 12, "Sb": 10, "Se": 5, "Te": 71}, "structure": {"method": "A learned potential's quench, last relaxed in r²SCAN+rVV10 by our DFT code.", "cubic_cell_side_angstrom": 15.117, "positions_angstrom": {"Ge": [[9.77, 14.85, 2.71], [9.31, 7.25, 12.68], [13.2, 8.61, 7.17], [2.0, 2.83, 0.19], [8.21, 2.77, 2.98], [8.03, 11.26, 11.75], [12.15, 12.33, 1.96], [3.32, 12.91, 4.89], [0.55, 3.86, 3.41], [5.19, 5.23, 12.98], [11.89, 10.51, 12.13], [14.93, 7.08, 11.04]], "Sb": [[7.08, 12.35, 2.6], [3.3, 11.96, 12.82], [0.14, 14.13, 12.1], [13.3, 1.52, 0.06], [5.89, 5.15, 6.25], [6.62, 14.87, 10.39], [14.74, 7.62, 3.44], [0.59, 6.3, 14.72], [2.61, 11.76, 8.8], [0.94, 5.34, 6.68]], "Se": [[1.27, 1.9, 2.26], [7.99, 0.79, 1.56], [2.72, 5.05, 0.52], [10.42, 13.52, 0.87], [10.21, 12.08, 11.26]], "Te": [[6.84, 11.66, 9.4], [11.24, 8.04, 11.03], [3.13, 13.85, 10.66], [1.33, 14.56, 5.19], [15.11, 4.76, 9.76], [13.03, 6.86, 12.82], [3.83, 7.38, 9.03], [0.85, 12.35, 1.44], [12.44, 4.34, 9.35], [6.8, 12.71, 13.65], [9.01, 13.36, 4.7], [4.39, 2.72, 4.7], [12.66, 14.62, 13.29], [10.55, 10.2, 14.55], [14.78, 2.91, 5.65], [13.85, 5.16, 2.05], [2.11, 14.14, 14.79], [11.99, 8.3, 2.96], [5.77, 10.79, 0.24], [5.28, 1.77, 8.85], [9.9, 4.34, 1.42], [11.73, 1.27, 3.63], [2.35, 0.51, 7.58], [4.21, 1.39, 14.9], [0.01, 1.13, 8.94], [13.02, 12.92, 5.95], [4.73, 7.68, 1.7], [12.49, 2.15, 11.21], [9.79, 6.25, 7.37], [14.18, 13.73, 9.46], [11.62, 0.3, 6.19], [10.16, 7.45, 0.06], [11.12, 10.81, 3.98], [13.21, 10.86, 0.12], [2.36, 5.61, 4.09], [9.4, 4.43, 5.22], [6.34, 3.26, 14.32], [4.12, 1.95, 11.43], [1.11, 8.59, 1.1], [8.6, 1.33, 11.71], [14.05, 14.02, 2.63], [5.71, 3.82, 2.38], [10.91, 2.92, 14.37], [6.9, 6.48, 2.93], [7.25, 7.39, 7.54], [8.57, 9.21, 3.0], [11.56, 11.95, 8.14], [14.69, 10.11, 5.63], [4.72, 12.6, 7.05], [2.75, 10.65, 3.64], [1.97, 7.56, 12.43], [6.83, 10.45, 4.69], [2.95, 4.43, 11.81], [6.64, 5.32, 10.76], [3.85, 4.67, 8.16], [0.11, 2.77, 13.49], [6.41, 0.9, 5.32], [8.97, 4.72, 12.06], [4.25, 10.17, 10.48], [10.54, 0.63, 9.87], [8.32, 13.95, 8.37], [7.49, 8.68, 11.43], [7.69, 3.08, 7.17], [14.43, 9.17, 9.5], [13.31, 6.2, 6.2], [4.98, 14.25, 3.29], [5.52, 7.64, 14.14], [10.67, 9.38, 7.34], [1.88, 8.58, 7.3], [0.54, 11.31, 12.46], [3.96, 8.84, 5.38]]}}, "density": {"method": "The volume that VASP's r²SCAN+rVV10 gave after the learned potential's quench.", "known_error": "It was about 4% under the measured density in 32 chalcogenide glasses and films.", "g_per_cm3": 5.55}, "thermal_conductivity": {"method": "Calculated by the harmonic theory of Allen and Feldman, in r²SCAN+rVV10 without spin, by our plane-wave PAW DFT code. That relaxed the cell's atoms again at its volume, to 0.003 eV/Å, and found its force constants by perturbation theory, at 300 eV and Γ. They were interpolated to 4×4×4 wavevectors, with the long-ranged forces of the Born charges. A mode's diffusivity sums its couplings to the others by the heat flux, and we gave that sum's delta function a Gaussian's standard deviation of 0.27 meV, which is four spacings of the lower half of the modes. The modes have Bose–Einstein statistics, and the structure is frozen at every temperature. Anharmonicity, the long free paths of sound waves, any electrons' heat and a film's interfaces are left out.", "known_error": "It usually reads low, and it failed its check on changes. For about 35 chalcogenide glasses and films at room temperature, it gave a median of about 0.75 of the measured value, and 0.6 to 1.15 for eight in ten. Most bulk selenides read about 0.7, as did Ge₂Sb₂Te₅, the best-measured film, while one laboratory's films and two Te-rich glasses mostly read high. It followed the changes among bulk Ge–Ga–Se glasses, but among like tellurides it did worse than assuming none. Other temperatures are unchecked, and many such glasses soften or crystallise below 600 K.", "at_300_k_w_per_m_k": 0.14, "along_x_y_and_z_at_300_k_w_per_m_k": [0.14, 0.147, 0.132], "by_temperature_w_per_m_k": {"100 K": 0.133, "150 K": 0.137, "200 K": 0.139, "250 K": 0.14, "300 K": 0.14, "400 K": 0.14, "500 K": 0.141, "600 K": 0.141}}, "dielectric_response": {"method": "Perturbation theory in r²SCAN+rVV10 by our DFT code, on one shifted k-point, with the ions' part from the harmonic modes at Γ. One soft mode can dominate that part in a cell.", "known_error": "These weren't checked against measurements, and defect levels in a quenched cell's gap can inflate them. In 99 chalcogenide cells the electronic constant was a median 6% above that of a method in VASP, and the static one 9%. In this cell, the program warned that the k-points may be too few for this response.", "electronic_dielectric_constant": 21.2, "static_dielectric_constant": 45.1, "mean_born_charges_e": {"Ge": 2.27, "Sb": 3.59, "Se": -1.94, "Te": -0.75}}, "run_times": ["r²SCAN+rVV10 relaxation, perturbation theory with a field and Allen–Feldman sums in our DFT code (98 atoms): 3,215 s on 16 vCPUs (AMD EPYC)."]}